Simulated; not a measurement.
{"formula": "BaAg2O2", "space_group": "I4_1/amd", "property": "point defect", "of": {"defect": "Cl on O's site"}, "method": {"name": "HSE06 supercell at one k-point, with the atoms held where r²SCAN left them after a search in PBEsol, and corrected for its size", "program": "VASP 6.6.1, with our DFT code for the band gap and the permittivities, and pydefect 0.10.1 for the correction"}, "notes": ["Charges from +1 to −1 were calculated, in a supercell of 50 atoms whose images lie 10.7 Å apart. There, at one mean-value k-point, away from Γ, VASP relaxed ten defect structures with PBEsol, and then, with r²SCAN, the best at each charge that the defect held. A relaxation stops, often at its first step in the second functional, once it is predicted to gain under 4 meV more in the first or 8 meV in the second, and that gain is counted. One that runs out of steps may have up to 50 meV left. The size correction (after Kumagai and Oba) uses a static permittivity of 10.4 to 19.9 by axis.", "Only the nearest neighbours are listed, so longer bonds may be left out.", "The remaining notes are on the crystal's structure and ground state.", "r²SCAN puts Cu's and Ag's filled d levels too high, so such a compound's gap is typically 0.8 to 1.5 eV too narrow, and can close."], "caution": "Some of these results are doubtful; see the notes after them.", "structure": {"origin_choice": 2, "cell": {"a": 5.856, "c": 10.813}, "sites": [["Ag", "8c", 0, 0, 0], ["Ba", "4b", 0, 0.25, 0.375], ["O", "8e", 0, 0.25, 0.1363]], "relaxed_in": "r²SCAN", "starting_structure": "a calculated one from the Materials Project"}, "values": {"host_band_gap_eV": 3.06, "stable_charges": null, "transition_levels": [{"charges": "+1/-1", "above_valence_band_eV": null, "below_conduction_band_eV": null}]}, "ground_state": {"method": "r²SCAN", "program": "our DFT code", "energy_above_hull_meV_per_atom": 17, "magnetic_order": "none"}, "notes_on_the_results": {"notes": ["VASP then ran HSE06 on two of the defect's structures and on the perfect cell, with the atoms held. Those are the states that were stable in r²SCAN or might become so, and the hybrid hasn't tested any other charge. The valence-band top is the perfect cell's highest level, moved by r²SCAN's step from its k-point to the true top, and the gap of 3.1 eV is HSE06's by our DFT code.", "As the Fermi level rises through the gap, the defect's charge seems to go from +1 to −1. (+1/−1) isn't settled: at a charge of 0, the search for a trapped electron found only one that has at most a quarter of its orbital on any one atom, and whose depth this method can't give. Whatever that state's energy, the charges +1 and −1 cross 2.45 eV above the valence-band top and 0.61 eV below the conduction-band bottom, so the donor level is at least that deep. The charge of −1 may not be stable at all, since the state at a charge of 0 may lie lower.", "Counting from the valence-band top, the study from r²SCAN's energies, in the same gap, has (+1/−1) unsettled at 2.37 eV.", "At a charge of +1, it has 2 Ag at 2.42 Å and 3 Ba at 2.94 to 3.19 Å, where O had 2 Ag at 2.08 Å and 3 Ba at 2.58 to 2.93 Å, and 2 Ag atoms have moved 0.7 Å away from the defect's site. At a charge of −1, it has 3 Ag at 2.66 to 2.88 Å and 3 Ba at 2.93 to 3.16 Å, where O had 2 Ag at 2.08 Å and 3 Ba at 2.58 to 2.93 Å (of which 1 Ag is now 3.50 Å away), and lies 1.0 Å off the site, and 2 Ag atoms have moved 1.0 to 1.1 Å away from the defect's site.", "HSE06 often makes so wide a gap too narrow, by a few tenths of an eV or, in the widest, by over 2 eV, so levels may lie further from one edge or both than is given, and one just inside the true gap may be missed."], "on_the_method": {"known_error": "Twenty donors' levels were 0.13 eV from measured ones on average, but the eight deeper than 0.1 eV were 0.3 off and the worst 1.2."}}, "run_times": {"this_property": ["Our DFT code, r²SCAN single point (10 atoms, 75 k-points): 5 s on 4 vCPUs (Intel Xeon Platinum 8488C).", "Our DFT code, HSE06 single point (10 atoms, 75 k-points): 20 s on 16 vCPUs (AMD EPYC).", "Our DFT code, r²SCAN single point with band energies (10 atoms, 5×5×5 k-mesh, bands at 4 k-points): 8 s on 4 vCPUs (AMD EPYC).", "Our DFT code, r²SCAN DFPT Γ-point phonons, permittivity and Born charges with their ground state (10 atoms, 75 k-points, further k-points of its own for the field's response): 18 s on 16 vCPUs (AMD EPYC).", "pydefect, finite-size charge corrections, 16 runs: 2 to 3 s each on 4 vCPUs, summing to 43 s.", "Its runs, timed or not, include those on the perfect crystal, and the semilocal search for the defect's structures."]}}